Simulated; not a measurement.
{"formula": "Ba3Nb4O12", "space_group": "Im-3m", "property": "band gap", "method": {"name": "HSE06, without phonons or spin–orbit coupling", "program": "dft", "known_error": "In our tests HSE06 closed several narrow gaps, of up to 0.3 eV, and an optical one of 0.75 eV. A zero can also be false where the real crystal has a lower symmetry."}, "notes": ["The calculation keeps the crystal's symmetry, so it could miss a gap that needs orbitals or charges to order, or atoms to pair."], "structure": {"cell": {"a": 8.104}, "sites": [["Ba", "6b", 0, 0.5, 0.5], ["Nb", "8c", 0.25, 0.25, 0.25], ["O", "24h", 0, 0.2541, 0.2541]], "relaxed_in": "r²SCAN", "starting_structure": "a calculated one from the Alexandria database"}, "values": {"band_gap_eV": 0.0}, "ground_state": {"method": "r²SCAN", "program": "dft", "energy_above_hull_meV_per_atom": 11, "band_gap_eV": 0.0, "magnetic_order": "none"}, "run_times": {"this_property": ["HSE06 single point with band energies (19 atoms, 4×4×4 k-mesh, bands at 2 k-points): 2.5 min on 16 vCPUs (AMD EPYC).", "HSE06 single point (19 atoms, 4×4×4 k-mesh): 25 s on 16 vCPUs (AMD EPYC).", "Together these used 47 vCPU-minutes."]}}